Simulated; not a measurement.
{"formula": "K2AcIrO6", "space_group": "C2/m", "property": "relaxed structure and formation energy", "method": {"name": "r²SCAN", "program": "Our DFT code, and our DFT code for spin–orbit coupling, in r²SCAN's locally collinear form", "known_error": "On oxides and halides in our tests, it missed measured formation enthalpies by 0.07 eV per atom and volumes by 1% on average."}, "notes": ["The values with spin–orbit coupling rest on a further run, with no atom moved and the spins started along c. All the others leave it out. In our tests on six compounds, our DFT code and VASP differed by 0.01 eV per atom on average in the coupling's effect on the formation energy.", "The hull is built from a list of measured and predicted phases of these elements, in the same method. Most of those were relaxed by a learned potential and then loosely by DFT, which in a few left the potential's cell as it was.", "In our tests the cohesive energies of 22 transition metals missed by 0.4 eV per atom on average, and a compound carries its elements' errors in proportion.", "The states at the Fermi level are averaged over about 0.1 eV.", "A label such as O1 counts that element's sites, in the structure's order.", "The formation energy is relative to bcc K, fcc Ac, fcc Ir and O₂ molecules.", "Our list of phases has no other structure of this formula, so none was compared.", "Actinium has no stable isotope, so this crystal is radioactive.", "Without a U, r²SCAN can turn an insulating oxide or halide with moments into a metal.", "The magnetic orders were compared without spin–orbit coupling, which is strong on Ir, and can change which is lowest.", "r²SCAN can give a metal moments that are too large, or that the real one lacks, and can choose the wrong order."], "caution": "Some of these results are doubtful; see the notes after them.", "structure": {"cell": {"a": 10.566, "b": 6.1, "c": 6.135, "beta": 125.25}, "sites": [["K", "4i", 0.2484, 0, 0.7464], ["Ac", "2a", 0, 0, 0], ["Ir", "2d", 0, 0.5, 0.5], ["O", "4i", 0.2825, 0, 0.2466], ["O", "8j", 0.0187, 0.2808, 0.3018]], "relaxed_in": "r²SCAN", "before_relaxation": {"source": "a calculated one from the Alexandria database", "space_group": "C2/m", "cell": {"a": 10.694, "b": 6.171, "c": 6.182, "beta": 125.28}, "sites": [["K", "4i", 0.2496, 0, 0.7494], ["Ac", "2a", 0, 0, 0], ["Ir", "2d", 0, 0.5, 0.5], ["O", "4i", 0.2804, 0, 0.2641], ["O", "8j", 0.0083, 0.2801, 0.289]]}}, "values": {"formation_energy_eV_per_atom": -1.798, "energy_above_hull_meV_per_atom": 54, "cohesive_energy_eV_per_atom": 4.74, "band_gap_eV": 0.0, "states_at_fermi_level_per_eV_per_atom": 0.56, "unenhanced_sommerfeld_coefficient_mJ_per_K2_per_mol_of_atoms": 1.33, "density_g_per_cm3": 6.1, "volume_Å3_per_atom": 16.15, "magnetic_order": "antiferromagnetic", "kind_of_order_is_decided_in_this_method": true, "net_moment_μB_per_formula_unit": 0.0, "formation_energy_with_spin_orbit_eV_per_atom": -1.811, "band_gap_with_spin_orbit_eV": 0.0, "states_at_fermi_level_with_spin_orbit_per_eV_per_atom": 0.41, "dimensions_of_bonding": 3, "is_polar": false, "nearest_neighbours_Å": {"Ir–O": 1.89, "Ac–O": 2.45, "K–O": 2.88}, "neighbours": {"K": "12 O at 2.88 to 3.29 Å [distorted KO₁₂ cuboctahedron]", "Ac": "6 O at 2.45 Å [AcO₆ octahedron]", "Ir": "6 O at 1.89 Å [IrO₆ octahedron]", "O1": "1 Ir at 1.89 Å, 1 Ac at 2.45 Å and 4 K (1 at 2.88, 2 at 3.07 and 1 at 3.29 Å)", "O2": "1 Ir at 1.89 Å, 1 Ac at 2.45 Å and 4 K at 2.94 to 3.21 Å"}, "shortest_distances_of_other_pairs_Å": {"K–Ir": 3.73, "K–Ac": 3.74}, "lowest_mixture_of_other_formulas": [{"formula": "K3IrO5", "space_group": "C2/m", "share_of_atoms": 0.45, "formation_energy_eV_per_atom": -1.322, "structure_is_from": "our own calculations"}, {"formula": "K2Ac2IrO7", "space_group": "R-3c", "share_of_atoms": 0.3, "formation_energy_eV_per_atom": -2.328, "structure_is_by_analogy": true}, {"formula": "Ac2IrO6", "space_group": "P2_1/c", "share_of_atoms": 0.225, "formation_energy_eV_per_atom": -2.481, "structure_is_from": "Alexandria"}, {"formula": "O2", "space_group": "C2/m", "share_of_atoms": 0.025, "formation_energy_eV_per_atom": -0.028, "structure_is_from": "the Materials Project"}], "energy_above_that_mixture_meV_per_atom": 54}, "notes_on_the_results": {"notes": ["DFT reaches this structure both by itself and after a learned potential has taken the relaxation's first steps. No distortion of lower symmetry was looked for, except any that an order of spins or orbitals brings, so the crystal may be unstable against one.", "Through its 6 O, Ac shares corners with 6 Ir. Through its 6 O, Ir shares corners with 6 Ac. That count leaves out K.", "Spin–orbit coupling's change in the states at the Fermi level is so large that it may come from a sharp peak in the density of states, and is then unreliable.", "The spins' common axis was held where it started, and another may be lower in energy.", "With spin–orbit coupling, Ir's spin density can point many ways within each atom, and r²SCAN has no unique form for that. The run with it takes the locally collinear form, which follows the spin's direction at each point. The gap and Ir's spin can depend strongly on that choice, and on the code. The projected form, which is our DFT code's default and takes only the spin along one axis, tends to give narrower gaps, and the multicollinear form wider ones. None is known to be the most accurate. We haven't tested this form's energies or densities of states against another code."]}, "run_times": {"relaxation_and_ground_state": ["The learned potential PET-MAD, first guess at the structure, which DFT may not use (10 atoms): 18 s on 4 vCPUs (AMD EPYC).", "Our DFT code, r²SCAN single point, 3 runs (10 atoms): from 23 s (192 k-points, light settings) to 44 s (60 k-points, spin-polarised) on 4 vCPUs (Intel Xeon), summing to 1.8 min.", "Our DFT code, r²SCAN single point, 11 runs (spin-polarised): from 8 s (20 atoms, 98 k-points, light settings) to 57 s (20 atoms, 256 k-points) on 16 vCPUs, summing to 5.6 min.", "Our DFT code, r²SCAN relaxation, 3 runs (10 atoms, spin-polarised): from 28 s (108 k-points, 5 steps) to 4.0 min (6×6×6 k-mesh, 14 steps) on 16 vCPUs, summing to 5.8 min.", "Our DFT code, r²SCAN single point with band energies (20 atoms, 256 k-points, bands at 219 k-points, spin-polarised): 3.3 min on 16 vCPUs (Intel Xeon).", "Our DFT code, r²SCAN single point (20 atoms, 64 k-points, with the density of states on a finer mesh, spin-polarised): 35 s on 16 vCPUs (Intel Xeon).", "Our DFT code, r²SCAN+SOC single point (20 atoms, 64 k-points, with the density of states on a finer mesh): 2.5 min on 16 vCPUs (Intel Xeon).", "Together these used 4.9 vCPU-hours."]}}